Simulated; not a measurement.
{"formula": "V4Mo3Ir", "space_group": "P4/mmm", "property": "Mössbauer parameters", "of": {"nucleus": "193Ir"}, "method": {"name": "r²SCAN", "program": "dft", "known_error": "These runs use's own PAW data, which differ from the ground state's."}, "notes": ["Spin–orbit coupling is left out, which can move the gradients at and beside Ir. In our tests it moved some heavy elements' by next to nothing, and Bi's in Bi₂Se₃ by over half."], "values": {"sites": {"Ir": {"isomer_shift_mm_per_s": 1.63, "quadrupole_splitting_mm_per_s": 0.27, "Vzz_1e21_V_per_m2": 1.76, "asymmetry": 0, "Vzz_axis": "along c"}}}, "structure": {"cell": {"a": 4.3, "c": 6.096}, "sites": [["V", "4i", 0, 0.5, 0.2484], ["Mo", "1a", 0, 0, 0], ["Mo", "1b", 0, 0, 0.5], ["Mo", "1c", 0.5, 0.5, 0], ["Ir", "1d", 0.5, 0.5, 0.5]], "relaxed_in": "r²SCAN", "starting_structure": "a calculated one from the Alexandria database"}, "ground_state": {"method": "r²SCAN", "program": "dft", "energy_above_hull_meV_per_atom": 18, "magnetic_order": "none"}, "notes_on_the_results": {"notes": ["The parameters are for atoms at rest. Velocities are for the γ ray of 73 keV. The splitting has the sign of eQVzz, for the ground level's tabulated quadrupole moment Q of +751 mb (Stone, IAEA, INDC(NDS)-0833, 2021).", "At Ir, a coarser mesh of k-points changes the quadrupole splitting by 0.02 mm/s.", "By Löwdin's projections in the DFT code, Ir's d orbitals hold 7.85 electrons, and dxy + dx²−y² − (dxz + dyz)/2 − dz² is +0.03, with z along the axis of Vzz. These counts move charge from anions to cations, so they compare only between sites with like neighbours, and to about 0.03 electron. A positive imbalance makes Vzz more positive, but uneven p orbitals, which aren't counted, often outweigh it.", "The isomer shift is against Ir metal, from the density at the nucleus by a straight line that is fitted to the measured shifts of 7 sites. So few sites make the known error itself unsure, and five of them are complex ions, which we calculated in salts of our own choice."]}, "run_times": {"this_property": ["r²SCAN single point with electric field gradients (8 atoms, 3,528 k-points): 64 s on 4 vCPUs (Intel Xeon).", "r²SCAN single point with electric field gradients on a coarser k-mesh as a check (8 atoms, 1,694 k-points): 48 s on 4 vCPUs (Intel Xeon).", "r²SCAN single point (8 atoms, 768 k-points): 19 s on 4 vCPUs (AMD EPYC).", "Together these used 8.7 vCPU-minutes."]}}